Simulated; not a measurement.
{"material": "amorphous Co₇₉Hf₁₅Mo₆", "nominal_atomic_percent": {"Co": 79.0, "Hf": 15.0, "Mo": 6.0}, "how_its_cells_were_made": "The learned potential PET-OMat-S 1.0 cooled 4 melts of about 100 atoms (starting temperature 1800 to 2100 K) at 14 to 17 K/ps, with its pressure corrected to DFT's, to 45% of their starting temperature, and then to 300 K in a few ps. VASP, in r²SCAN at one k-point, with collinear spin from a ferromagnetic start, then relaxed each glass's atoms and volume at 0 K. So fast a quench leaves more disorder than a real glass has, and the composition may really crystallise or unmix.", "cell": "Number 4 of 4. One cell's values scatter about the glass's.", "atoms_in_the_cell": {"Co": 80, "Hf": 15, "Mo": 6}, "structure": {"method": "A learned potential's quench, relaxed in r²SCAN by VASP.", "cubic_cell_side_angstrom": 10.846, "positions_angstrom": {"Co": [[3.96, 6.95, 0.03], [7.45, 4.73, 9.19], [4.46, 2.81, 0.54], [0.57, 2.04, 1.46], [3.38, 6.75, 4.13], [2.73, 9.12, 2.57], [8.05, 2.74, 8.18], [4.45, 7.71, 2.13], [8.32, 3.01, 3.95], [8.87, 0.83, 4.84], [2.89, 0.62, 1.3], [3.78, 5.79, 8.46], [10.58, 8.85, 6.85], [1.47, 2.05, 7.8], [8.15, 3.07, 10.81], [3.65, 1.32, 7.72], [10.4, 7.86, 0.18], [8.0, 5.46, 3.18], [8.38, 0.83, 9.7], [0.73, 8.93, 9.2], [1.59, 7.36, 7.55], [3.0, 4.74, 10.62], [0.97, 6.05, 4.22], [8.66, 7.25, 7.11], [1.55, 6.66, 10.0], [3.07, 8.29, 9.18], [4.47, 8.77, 4.32], [8.19, 5.27, 0.7], [4.84, 5.43, 6.08], [6.64, 10.01, 9.58], [5.16, 10.23, 2.58], [9.96, 4.57, 4.31], [10.22, 5.93, 2.06], [3.27, 0.04, 3.89], [3.35, 3.75, 6.85], [6.89, 8.93, 7.6], [10.67, 5.81, 6.38], [2.16, 2.17, 10.33], [8.98, 1.43, 1.47], [0.85, 4.02, 2.91], [4.5, 10.01, 8.39], [1.92, 1.9, 3.45], [2.07, 9.75, 7.46], [8.38, 9.22, 5.56], [1.98, 8.76, 0.44], [6.19, 6.29, 7.9], [1.19, 3.7, 5.43], [9.56, 3.66, 1.92], [6.16, 2.74, 9.74], [4.52, 1.86, 2.95], [10.09, 5.48, 10.4], [0.02, 0.32, 8.38], [8.51, 9.72, 0.29], [0.87, 4.3, 0.48], [0.18, 8.36, 2.43], [3.91, 3.3, 9.07], [9.27, 9.33, 8.92], [10.35, 9.71, 4.49], [10.48, 2.09, 3.74], [5.01, 1.93, 5.56], [4.2, 9.66, 0.2], [9.44, 4.89, 8.18], [6.74, 8.19, 3.27], [6.03, 3.64, 4.45], [6.32, 6.4, 1.3], [4.25, 5.14, 1.77], [6.75, 1.38, 3.44], [7.28, 2.15, 5.95], [5.41, 5.1, 10.27], [8.53, 7.54, 1.66], [3.64, 10.51, 6.06], [0.92, 10.68, 2.84], [5.7, 3.71, 7.5], [5.38, 7.92, 9.32], [4.42, 0.94, 9.99], [10.4, 7.0, 8.61], [2.38, 5.81, 6.07], [2.36, 10.7, 9.61], [2.8, 1.94, 5.54], [2.66, 3.27, 1.68]], "Hf": [[10.36, 2.59, 9.78], [7.93, 7.24, 9.74], [6.5, 3.67, 1.93], [6.2, 10.41, 5.27], [0.83, 0.43, 5.7], [1.31, 4.62, 8.33], [6.44, 0.8, 0.83], [0.06, 10.62, 0.29], [9.48, 7.24, 4.41], [1.94, 6.41, 1.85], [9.98, 2.8, 6.54], [7.74, 4.87, 6.06], [3.38, 4.13, 4.08], [8.47, 10.04, 2.81], [4.11, 7.91, 6.72]], "Mo": [[1.63, 8.5, 4.82], [6.19, 1.04, 7.92], [6.37, 8.76, 0.87], [8.62, 0.14, 7.22], [5.66, 6.0, 3.77], [6.65, 7.45, 5.62]]}}, "density": {"method": "The volume that VASP's r²SCAN gave after the learned potential's quench.", "known_error": "Against 31 measured amorphous metals it was 3% high on average, and its root-mean-square error in a change was 9%.", "g_per_cm3": 10.4}}